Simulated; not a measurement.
{"material": "V₂AlC on 4H-SiC(000-1)", "family": "contacts to silicon carbide", "design": {"semiconductor": "4H-SiC", "face": "(000-1)", "contact": "V2AlC"}, "name": "V₂AlC on 4H-SiC(000-1)", "semiconductor": "4H-SiC", "semiconductor_face": "(000-1)", "contact": "V2AlC", "contact_structure": "MAX phase", "contact_space_group": "P6_3/mmc", "spin": "none, so any magnetic order is left out", "terminating_element": null, "segregated_element": null, "method": "Periodic cells of alternating semiconductor and contact, each with two interfaces and its own orientation of the contact, which takes the strain. The learned potential PET-MAD chose each cell's endings and arrangement. Our DFT code then relaxed all but the semiconductor's middle in r²SCAN (PAW, 480 eV). A barrier joins r²SCAN's Fermi level to the bulk's HSE06 band edges through the electrostatic potential in that middle, with spin–orbit coupling in the valence edge. It is the named face's, and the interface energy is the mean of that face's and the opposite one's. The interface energy is against the bulk semiconductor and the strained contact, whose strain energy is the learned potential's, at the chemical potentials given, and against the pure element for any added atoms. A relaxation has settled once its forces are under 0.12 eV/Å and the next step promises under 0.03 eV, or once they are under 0.35 eV/Å and two steps have gained under 0.03 eV.", "check_against_measurements": {"summary": "This method failed its comparison with measurements on such contacts. Against 8 published barriers of cleanly laid or reacted contacts on bare 6H-SiC, it was 0.39 eV off (root mean square), and 0.18 eV too high on average. Seven more, on oxygen-covered 3C-SiC, were 0.71 eV too low. Over all 15, the difference between two contacts was 0.51 eV off, which is worse than the 0.41 eV of predicting none, and had the right sign in only 12 of 23 pairs that differ by 0.2 eV or more. Most compounds, and interface energies, are unchecked. The calculated gaps are 0.11 to 0.14 eV under the measured ones in Hara's thesis (Kyoto University). So these values are this method's, and aren't known to be a real contact's.", "properties": {}}, "notes": ["with one cell, the barrier is that of the arrangement found, and another search could give a different one", "on this polar face the barrier is rough, as the potential's slope in the semiconductor's middle is followed in a straight line to the face", "every interface is clean and at 0 K; the search lets the outer 3 to 4 Å of each crystal mix, which for a reactive metal can take up most or all of the contact, as that may be only 11 Å thick", "the search is short and can miss the lowest arrangement, and the barriers have no image lowering or band bending", "the k-mesh is shifted to leave out the zone's centre, so states at a band's very edge aren't sampled; a negative barrier means that the Fermi level lies in the band, and its size is rough", "VASP supplied the band edges' small steps from the k-mesh to the true extrema, and the spin–orbit shift", "the search could add or remove outer atoms, so the element that meets the contact needn't be the one that usually ends this face"], "electron_barrier_eV": 0.84, "hole_barrier_eV": 2.3, "hse06_band_gap_eV": 3.14, "interface_energy_J_per_m2": 0.4, "values_are": "means over the cells", "cells_without_a_result": 0, "barrier_standard_error_eV": 0.27, "barrier_standard_error_is": "from the 0.27 eV by which such a contact's cells usually scatter", "chemical_potentials_against_the_elements_eV": {"Si": -0.36, "C": -0.36, "V": -0.53, "Al": -1.06}, "cells": [{"contact_face": "(0001)", "contact_strains_percent": [6.6, 6.6], "area_angstrom2": 24.6, "formula": "C39Al9Si27V24", "electron_barrier_eV": 0.84, "hole_barrier_eV": 2.3, "interface_energy_J_per_m2": 0.4, "rough_electron_barrier_at_the_opposite_face_eV": 0.48, "k_mesh": [6, 6, 1], "largest_force_eV_per_angstrom": 0.053, "relaxation_settled": true, "thickest_mixed_layer_angstrom": 0.0, "contact_atoms": 45, "contact_atoms_over_3.6_angstrom_from_the_semiconductors": 33, "structure_from_the_learned_potential": {"lattice_angstrom": [[4.614, 2.664, 0.0], [-4.614, 2.664, 0.0], [1.53, 0.868, 45.401]], "species": ["V", "V", "V", "C", "C", "C", "V", "V", "V", "Si", "Si", "Si", "C", "C", "C", "Si", "Si", "Si", "C", "C", "C", "Si", "Si", "Si", "C", "C", "C", "Si", "Si", "Si", "C", "C", "C", "Si", "Si", "Si", "C", "C", "C", "Si", "Si", "Si", "C", "C", "C", "Si", "Si", "Si", "C", "C", "C", "Si", "Si", "Si", "C", "C", "C", "Si", "Si", "Si", "C", "C", "C", "V", "V", "V", "C", "C", "C", "V", "V", "V", "Al", "Al", "Al", "V", "V", "V", "C", "C", "C", "V", "V", "V", "Al", "Al", "Al", "V", "V", "V", "C", "C", "C", "V", "V", "V", "Al", "Al", "Al"], "cartesian_positions_angstrom": [[-4.61, 2.67, -14.283], [-1.534, 2.67, -14.283], [1.541, 2.67, -14.283], [-3.073, 1.784, -13.273], [0.002, 1.784, -13.273], [-1.536, 4.448, -13.273], [-1.536, 0.896, -12.214], [0.002, 3.56, -12.214], [-3.073, 3.56, -12.214], [1.539, 2.667, -10.35], [-1.537, 2.667, -10.35], [-4.612, 2.667, -10.35], [0.0, 3.555, -9.766], [-1.537, 0.891, -9.766], [-3.075, 3.555, -9.766], [3.077, 3.553, -7.864], [0.001, 3.553, -7.864], [-3.075, 3.553, -7.863], [1.538, 4.44, -7.262], [0.001, 1.777, -7.263], [-1.537, 4.441, -7.263], [0.001, 1.777, -5.35], [1.539, 4.44, -5.35], [-1.538, 4.441, -5.35], [1.538, 0.888, -4.732], [-1.537, 0.889, -4.732], [0.0, 3.552, -4.732], [1.538, 0.888, -2.832], [-1.538, 0.888, -2.832], [0.0, 3.552, -2.832], [-1.538, 2.664, -2.209], [0.0, 0.0, -2.209], [1.538, 2.664, -2.209], [-1.538, 2.664, -0.315], [0.0, 0.0, -0.315], [1.538, 2.664, -0.315], [1.538, 0.888, 0.315], [-1.538, 0.888, 0.315], [0.0, 3.552, 0.315], [1.538, 0.888, 2.203], [-1.538, 0.888, 2.203], [0.0, 3.552, 2.203], [0.0, 1.776, 2.826], [1.538, 4.44, 2.826], [-1.538, 4.44, 2.826], [-0.001, 1.776, 4.717], [1.538, 4.44, 4.717], [-1.538, 4.438, 4.717], [1.537, 0.888, 5.355], [-1.538, 0.886, 5.355], [0.0, 3.551, 5.355], [-1.538, 0.887, 7.232], [1.538, 0.888, 7.233], [-0.001, 3.551, 7.232], [-0.0, -0.001, 7.867], [1.538, 2.663, 7.867], [-1.538, 2.663, 7.867], [0.002, -0.002, 9.749], [-1.537, 2.662, 9.75], [1.539, 2.662, 9.749], [-1.536, 0.886, 10.418], [-3.074, 3.549, 10.419], [0.001, 3.549, 10.418], [0.0, 1.776, 12.014], [3.076, 1.776, 12.014], [-3.076, 1.776, 12.014], [-1.538, 2.664, 13.058], [1.538, 2.664, 13.058], [0.0, 0.001, 13.058], [-1.536, 0.889, 14.053], [0.002, 3.553, 14.053], [1.54, 0.889, 14.053], [-0.002, 1.777, 16.222], [-3.078, 1.777, 16.222], [3.074, 1.777, 16.222], [1.536, 0.884, 18.37], [-1.54, 0.884, 18.37], [-0.002, 3.548, 18.37], [1.535, 2.662, 19.405], [-1.541, 2.662, 19.405], [-0.003, -0.002, 19.405], [-0.002, 1.773, 20.436], [-3.078, 1.773, 20.436], [3.074, 1.773, 20.436], [1.535, 0.883, 22.589], [-1.541, 0.883, 22.589], [-0.003, 3.546, 22.589], [-0.001, 1.766, 24.739], [-3.077, 1.766, 24.739], [3.074, 1.766, 24.739], [1.536, 2.655, 25.773], [-1.539, 2.655, 25.773], [-0.002, -0.009, 25.773], [-3.076, 3.542, 26.804], [-1.538, 0.878, 26.804], [0.0, 3.542, 26.804], [-0.004, 1.768, 28.956], [-3.08, 1.768, 28.956], [3.072, 1.768, 28.956]]}, "structure_relaxed_in_r2scan": {"lattice_angstrom": [[4.614, 2.664, 0.0], [-4.614, 2.664, 0.0], [1.535, 0.884, 45.182]], "species": ["V", "V", "V", "C", "C", "C", "V", "V", "V", "Si", "Si", "Si", "C", "C", "C", "Si", "Si", "Si", "C", "C", "C", "Si", "Si", "Si", "C", "C", "C", "Si", "Si", "Si", "C", "C", "C", "Si", "Si", "Si", "C", "C", "C", "Si", "Si", "Si", "C", "C", "C", "Si", "Si", "Si", "C", "C", "C", "Si", "Si", "Si", "C", "C", "C", "Si", "Si", "Si", "C", "C", "C", "V", "V", "V", "C", "C", "C", "V", "V", "V", "Al", "Al", "Al", "V", "V", "V", "C", "C", "C", "V", "V", "V", "Al", "Al", "Al", "V", "V", "V", "C", "C", "C", "V", "V", "V", "Al", "Al", "Al"], "cartesian_positions_angstrom": [[-4.613, 2.662, -14.334], [-1.537, 2.662, -14.334], [1.538, 2.662, -14.334], [-3.075, 1.776, -13.331], [0.001, 1.776, -13.331], [-1.537, 4.44, -13.331], [-1.537, 0.892, -12.258], [0.0, 3.556, -12.258], [-3.075, 3.556, -12.258], [1.538, 2.665, -10.38], [-1.537, 2.665, -10.38], [-4.613, 2.665, -10.38], [0.0, 3.553, -9.747], [-1.537, 0.889, -9.747], [-3.075, 3.553, -9.747], [3.076, 3.554, -7.871], [0.0, 3.553, -7.87], [-3.075, 3.554, -7.871], [1.538, 4.442, -7.249], [0.001, 1.777, -7.249], [-1.537, 4.442, -7.249], [0.0, 1.776, -5.353], [1.538, 4.44, -5.353], [-1.538, 4.44, -5.353], [1.538, 0.888, -4.722], [-1.538, 0.888, -4.722], [-0.0, 3.552, -4.722], [1.538, 0.888, -2.832], [-1.538, 0.888, -2.832], [0.0, 3.552, -2.832], [-1.538, 2.664, -2.209], [0.0, 0.0, -2.209], [1.538, 2.664, -2.209], [-1.538, 2.664, -0.315], [0.0, 0.0, -0.315], [1.538, 2.664, -0.315], [1.538, 0.888, 0.315], [-1.538, 0.888, 0.315], [0.0, 3.552, 0.315], [1.538, 0.888, 2.203], [-1.538, 0.888, 2.203], [0.0, 3.552, 2.203], [0.0, 1.776, 2.826], [1.538, 4.44, 2.826], [-1.538, 4.44, 2.826], [-0.0, 1.776, 4.727], [1.538, 4.44, 4.727], [-1.538, 4.44, 4.727], [1.538, 0.888, 5.358], [-1.538, 0.888, 5.358], [-0.0, 3.552, 5.358], [-1.538, 0.887, 7.254], [1.538, 0.888, 7.254], [-0.001, 3.552, 7.254], [-0.0, -0.0, 7.874], [1.537, 2.663, 7.874], [-1.538, 2.663, 7.874], [-0.001, -0.001, 9.78], [-1.539, 2.662, 9.781], [1.537, 2.662, 9.78], [-1.539, 0.886, 10.421], [-3.077, 3.55, 10.421], [-0.001, 3.55, 10.421], [-0.001, 1.773, 12.086], [3.074, 1.773, 12.086], [-3.077, 1.773, 12.086], [-1.539, 2.66, 13.113], [1.537, 2.66, 13.113], [-0.001, -0.004, 13.113], [-1.539, 0.884, 14.097], [-0.001, 3.548, 14.097], [1.536, 0.884, 14.097], [-0.002, 1.772, 16.236], [-3.077, 1.772, 16.236], [3.074, 1.772, 16.236], [1.536, 0.884, 18.337], [-1.54, 0.884, 18.337], [-0.002, 3.548, 18.337], [1.536, 2.66, 19.368], [-1.54, 2.66, 19.368], [-0.002, -0.004, 19.368], [-0.002, 1.772, 20.397], [-3.078, 1.772, 20.397], [3.074, 1.772, 20.397], [1.536, 0.885, 22.5], [-1.54, 0.885, 22.5], [-0.002, 3.549, 22.5], [-0.002, 1.769, 24.606], [-3.078, 1.769, 24.606], [3.073, 1.769, 24.606], [1.536, 2.658, 25.631], [-1.54, 2.658, 25.631], [-0.002, -0.005, 25.631], [-3.078, 3.548, 26.66], [-1.54, 0.884, 26.66], [-0.002, 3.548, 26.66], [-0.002, 1.771, 28.757], [-3.078, 1.771, 28.757], [3.073, 1.771, 28.757]]}}], "notes_on_the_results": {"notes": ["the chemical potentials given are in the middle of the range that the two crystals allow; the search could add or remove atoms at those, as if from a reservoir, and the interface energy includes what that gained; had the two crystals been their only source, with pure elements left over, the same cells would give about 1.4 J/m², or less if those elements reacted in turn"]}, "run_times": ["structure search with the learned potential PET-MAD, 3 runs (99 to 254 atoms): 633 to 1,524 s each on 16 vCPUs (AMD EPYC).", "r²SCAN relaxation in our DFT code (99 atoms): 194 s on 16 vCPUs (Intel Xeon).", "r²SCAN single point in our DFT code (99 atoms): 488 s on 16 vCPUs (Intel Xeon)."]}